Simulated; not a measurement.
{"formula": "Cu2CoGeSe4", "space_group": "I-4", "property": "Bader charges", "method": {"name": "r²SCAN, with Bader's analysis of the density", "program": "our DFT code", "known_error": "In our tests on over 100 crystals, our DFT code's and VASP's mean charges of an element differed by 0.01 e in the median, and by about 0.3 e at most, in perchlorates, where our DFT code's match a calculation with all the electrons."}, "notes": ["A Bader charge is not an oxidation state: in a salt it's usually smaller, and in an alloy it also counts how the atoms share the space.", "Our own script averages the atoms' charges, and gives any maximum of the density on a bond between two like atoms of a non-metal or metalloid to those atoms.", "The remaining notes are on the crystal's structure and ground state.", "r²SCAN can choose the wrong magnetic order, or give one to a crystal that really has none."], "caution": "The crystal's structure or ground state is in some doubt; see the notes after the results.", "structure": {"cell": {"a": 5.55, "c": 11.062}, "sites": [["Cu", "2a", 0, 0, 0], ["Cu", "2c", 0, 0.5, 0.25], ["Co", "2b", 0, 0, 0.5], ["Ge", "2d", 0, 0.5, 0.75], ["Se", "8g", 0.2492, 0.2502, 0.3769]], "relaxed_in": "r²SCAN", "starting_structure": "a calculated one from the Materials Project"}, "values": {"mean_charges_e": {"Cu": 0.43, "Co": 0.75, "Ge": 0.95, "Se": -0.64}, "mean_basin_volumes_Å3": {"Cu": 15.0, "Co": 14.2, "Ge": 16.6, "Se": 27.4}}, "ground_state": {"method": "r²SCAN", "program": "our DFT code", "energy_above_hull_meV_per_atom": 2, "magnetic_order": "antiferromagnetic"}, "notes_on_the_results": {"notes": ["The remaining notes are on the crystal's structure and ground state.", "Without a U, the gap in r²SCAN of a compound with moments on an open d shell can be several times too narrow."]}, "run_times": {"this_property": ["Our DFT code, r²SCAN single point with Bader charges (16 atoms, 126 k-points, spin-polarised): 3.0 min on 16 vCPUs (AMD EPYC)."]}}